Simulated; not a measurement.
{"formula": "Sr2ZnGe2OS6", "space_group": "P-42_1m", "property": "infrared spectrum", "method": {"name": "r²SCAN, from the harmonic vibrations at Γ and the Born charges", "program": "dft", "known_error": "In our tests of r²SCAN on 200 measured infrared and Raman lines of 41 crystals, half of the frequencies were within 1.6% and nine in ten within 7%, soft ones worst, but no intensity was compared with a measurement."}, "notes": ["By symmetry, the optical modes are 10A1 + 7B1, seen in Raman spectra alone; 10B2 + 18E, seen in both Raman and infrared spectra; and 6A2, seen in neither.", "Only a few kinds of bond are examined in naming a mode's motion, so it may also stretch others.", "The lines are at their harmonic, transverse frequencies. Stability away from Γ wasn't calculated. Intensities are areas, averaged over directions and for a mole of the formula as it's written. A relative one has the largest as 100, and is null where symmetry forbids the line. Brackets give the direction of the field that is absorbed. Only the main shares of the kinetic energy are given.", "The remaining notes are on the crystal's structure and ground state.", "The gap in r²SCAN is typically 20 to 30% too narrow, by our tests."], "structure": {"cell": {"a": 9.443, "c": 6.205}, "sites": [["Sr", "4e", 0.1584, 0.6584, 0.4998], ["Zn", "2a", 0, 0, 0], ["Ge", "4e", 0.3735, 0.8735, 0.0768], ["O", "2c", 0, 0.5, 0.8047], ["S", "4e", 0.3658, 0.8658, 0.7306], ["S", "8f", 0.0625, 0.1759, 0.7568]], "relaxed_in": "r²SCAN", "starting_structure": "a measured one from the Crystallography Open Database"}, "values": {"infrared_active_lines": 28, "strongest_line_cm-1": 686, "its_intensity_km_per_mol": 1022, "total_intensity_km_per_mol": 4473, "highest_polar_longitudinal_frequency_cm-1": 703, "lines": [{"frequency_cm-1": 61, "symmetry": "E (⊥ c)", "relative_intensity": 0, "raman_active": true, "kinetic_energy": "Ge 28%, Sr 25%, S 24%"}, {"frequency_cm-1": 63, "symmetry": "B1", "relative_intensity": null, "raman_active": true, "kinetic_energy": "Sr 59%, S 34%"}, {"frequency_cm-1": 76, "symmetry": "A1", "relative_intensity": null, "raman_active": true, "kinetic_energy": "Sr 73%"}, {"frequency_cm-1": 80, "symmetry": "E (⊥ c)", "relative_intensity": 0, "raman_active": true, "kinetic_energy": "Sr 46%, Zn 24%, S 21%"}, {"frequency_cm-1": 84, "symmetry": "E (⊥ c)", "relative_intensity": 0, "raman_active": true, "kinetic_energy": "Sr 66%"}, {"frequency_cm-1": 92, "symmetry": "A2", "relative_intensity": null, "raman_active": false, "kinetic_energy": "Sr 44%, S 35%, Ge 22%"}, {"frequency_cm-1": 96, "symmetry": "B1", "relative_intensity": null, "raman_active": true, "kinetic_energy": "Zn 64%, S 31%"}, {"frequency_cm-1": 96, "symmetry": "A1", "relative_intensity": null, "raman_active": true, "kinetic_energy": "Sr 66%, S 22%"}, {"frequency_cm-1": 104, "symmetry": "A1", "relative_intensity": null, "raman_active": true, "kinetic_energy": "Ge 33%, Sr 33%, S 27%"}, {"frequency_cm-1": 108, "symmetry": "E (⊥ c)", "relative_intensity": 1, "raman_active": true, "kinetic_energy": "Ge 42%, S 33%, Sr 21%"}, {"frequency_cm-1": 109, "symmetry": "B2 (∥ c)", "relative_intensity": 0, "raman_active": true, "kinetic_energy": "Zn 43%, Sr 29%"}, {"frequency_cm-1": 119, "symmetry": "E (⊥ c)", "relative_intensity": 5, "raman_active": true, "kinetic_energy": "Zn 39%, S 28%, Sr 16%"}, {"frequency_cm-1": 129, "symmetry": "B1", "relative_intensity": null, "raman_active": true, "kinetic_energy": "S 58%, Sr 21%, Ge 21%"}, {"frequency_cm-1": 130, "symmetry": "B2 (∥ c)", "relative_intensity": 25, "raman_active": true, "kinetic_energy": "Sr 64%, S 16%, Ge 16%"}, {"frequency_cm-1": 135, "symmetry": "E (⊥ c)", "relative_intensity": 2, "raman_active": true, "kinetic_energy": "Sr 43%, Ge 19%, S 18%"}, {"frequency_cm-1": 136, "symmetry": "A2", "relative_intensity": null, "raman_active": false, "kinetic_energy": "Sr 54%, S 34%"}, {"frequency_cm-1": 144, "symmetry": "B2 (∥ c)", "relative_intensity": 2, "raman_active": true, "kinetic_energy": "Sr 72%, Zn 17%"}, {"frequency_cm-1": 144, "symmetry": "E (⊥ c)", "relative_intensity": 0, "raman_active": true, "kinetic_energy": "S 50%, Ge 19%"}, {"frequency_cm-1": 149, "symmetry": "A2", "relative_intensity": null, "raman_active": false, "kinetic_energy": "S 99%"}, {"frequency_cm-1": 157, "symmetry": "E (⊥ c)", "relative_intensity": 17, "raman_active": true, "kinetic_energy": "S 59%, Zn 20%"}, {"frequency_cm-1": 162, "symmetry": "B1", "relative_intensity": null, "raman_active": true, "kinetic_energy": "S 68%, Ge 22%"}, {"frequency_cm-1": 165, "symmetry": "E (⊥ c)", "relative_intensity": 12, "raman_active": true, "kinetic_energy": "S 62%"}, {"frequency_cm-1": 180, "symmetry": "E (⊥ c)", "relative_intensity": 2, "raman_active": true, "kinetic_energy": "S 78%"}, {"frequency_cm-1": 182, "symmetry": "A1", "relative_intensity": null, "raman_active": true, "kinetic_energy": "S 57%, Sr 22%, Ge 17%"}, {"frequency_cm-1": 183, "symmetry": "B2 (∥ c)", "relative_intensity": 0, "raman_active": true, "kinetic_energy": "S 63%, Ge 27%"}, {"frequency_cm-1": 190, "symmetry": "A2", "relative_intensity": null, "raman_active": false, "kinetic_energy": "S 65%, Ge 35%"}, {"frequency_cm-1": 191, "symmetry": "A1", "relative_intensity": null, "raman_active": true, "kinetic_energy": "S 83%"}, {"frequency_cm-1": 197, "symmetry": "B2 (∥ c)", "relative_intensity": 0, "raman_active": true, "kinetic_energy": "S 84%"}, {"frequency_cm-1": 200, "symmetry": "B1", "relative_intensity": null, "raman_active": true, "kinetic_energy": "S 73%"}, {"frequency_cm-1": 219, "symmetry": "E (⊥ c)", "relative_intensity": 53, "raman_active": true, "kinetic_energy": "S 65%, Ge 17%"}, {"frequency_cm-1": 257, "symmetry": "A1", "relative_intensity": null, "raman_active": true, "kinetic_energy": "S 54%, Ge 39%"}, {"frequency_cm-1": 264, "symmetry": "B2 (∥ c)", "relative_intensity": 0, "raman_active": true, "kinetic_energy": "S 64%, Ge 28%"}, {"frequency_cm-1": 268, "symmetry": "E (⊥ c)", "relative_intensity": 18, "raman_active": true, "kinetic_energy": "S 59%, O 33%"}, {"frequency_cm-1": 282, "symmetry": "A2", "relative_intensity": null, "raman_active": false, "kinetic_energy": "S 96%"}, {"frequency_cm-1": 292, "symmetry": "E (⊥ c)", "relative_intensity": 0, "raman_active": true, "kinetic_energy": "S 51%, O 31%"}, {"frequency_cm-1": 292, "symmetry": "B1", "relative_intensity": null, "raman_active": true, "kinetic_energy": "S 63%, Zn 33%"}, {"frequency_cm-1": 301, "symmetry": "A1", "relative_intensity": null, "raman_active": true, "kinetic_energy": "S 84%"}, {"frequency_cm-1": 304, "symmetry": "E (⊥ c)", "relative_intensity": 0, "raman_active": true, "kinetic_energy": "S 80%"}, {"frequency_cm-1": 317, "symmetry": "B2 (∥ c)", "relative_intensity": 22, "raman_active": true, "kinetic_energy": "S 58%, Zn 25%, Ge 16%"}, {"frequency_cm-1": 367, "symmetry": "E (⊥ c)", "relative_intensity": 20, "raman_active": true, "kinetic_energy": "S 91%", "motion": "stretches Ge–S"}, {"frequency_cm-1": 379, "symmetry": "E (⊥ c)", "relative_intensity": 72, "raman_active": true, "kinetic_energy": "S 67%, Ge 33%", "motion": "stretches Ge–S"}, {"frequency_cm-1": 391, "symmetry": "A1", "relative_intensity": null, "raman_active": true, "kinetic_energy": "S 76%, O 22%", "motion": "stretches Ge–S"}, {"frequency_cm-1": 393, "symmetry": "B2 (∥ c)", "relative_intensity": 0, "raman_active": true, "kinetic_energy": "S 73%, O 25%", "motion": "stretches Ge–S"}, {"frequency_cm-1": 395, "symmetry": "B1", "relative_intensity": null, "raman_active": true, "kinetic_energy": "S 74%, Ge 26%", "motion": "stretches Ge–S"}, {"frequency_cm-1": 421, "symmetry": "B2 (∥ c)", "relative_intensity": 3, "raman_active": true, "kinetic_energy": "S 40%, O 38%, Ge 21%"}, {"frequency_cm-1": 421, "symmetry": "A2", "relative_intensity": null, "raman_active": false, "kinetic_energy": "S 72%, Ge 27%", "motion": "stretches Ge–S"}, {"frequency_cm-1": 422, "symmetry": "A1", "relative_intensity": null, "raman_active": true, "kinetic_energy": "O 44%, S 34%, Ge 21%", "motion": "stretches Ge–O symmetrically"}, {"frequency_cm-1": 429, "symmetry": "E (⊥ c)", "relative_intensity": 5, "raman_active": true, "kinetic_energy": "S 65%, Ge 34%", "motion": "stretches Ge–S"}, {"frequency_cm-1": 446, "symmetry": "A1", "relative_intensity": null, "raman_active": true, "kinetic_energy": "S 51%, Ge 41%", "motion": "stretches Ge–S"}, {"frequency_cm-1": 447, "symmetry": "B2 (∥ c)", "relative_intensity": 76, "raman_active": true, "kinetic_energy": "Ge 44%, S 44%", "motion": "stretches Ge–S"}, {"frequency_cm-1": 686, "symmetry": "E (⊥ c)", "relative_intensity": 100, "raman_active": true, "kinetic_energy": "O 92%", "motion": "stretches Ge–O antisymmetrically"}]}, "ground_state": {"method": "r²SCAN", "program": "dft", "energy_above_hull_meV_per_atom": 0, "magnetic_order": "none"}, "notes_on_the_results": {"notes": ["The Born charges, as means over directions and each element's atoms, are 2.51 for Sr, 2.03 for Zn, 2.95 for Ge, −2.48 for O and −1.75 for S. A line's dipole needn't follow from the mean Born charges, since their principal values run from −4.11 to −1.39 for O and from −2.38 to −1.25 for S."]}, "run_times": {"this_property": ["r²SCAN DFPT Γ-point phonons, permittivity and Born charges with their ground state (24 atoms, 24 k-points, further k-points of its own for the field's response): 96 s on 16 vCPUs (AMD EPYC)."]}}